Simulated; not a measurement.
{"formula": "Sr2Ir2Ge", "space_group": "C2/c", "property": "orbital make-up of the electronic states", "method": {"name": "r²SCAN, with Löwdin's projections of the states", "program": "our DFT code", "known_error": "In our tests on 61 crystals, our DFT code and VASP agreed within 0.05 eV on a centre and 1 point on a share nine times in ten, but another choice of orbitals often changes a share by 10 to 60% of itself, and typically moves a centre by 0.1 eV, or by 0.3 for an early metal's d and 0.7 for a metal's p."}, "notes": ["Our DFT code projects the states on free atoms' orbitals, made orthogonal by Löwdin's method, and our own script averages over energy, so counts and shares are approximate.", "A shell's centre is the mean energy of the middle 80% of its filled states, over all its element's atoms, and its marks are the means around their 10% and 90% points. Its count includes its share of the bonds, so a formally empty shell has one too.", "Energies are from the Fermi level, and states are counted down to −12 eV, or −17 for Ge 4s and Ge 4p. A shell may have gaps between its marks, so its centre is a mean and needn't be a level. Weight in a distant band can pull a mark far out, and the centre too.", "Densities of states are of both spins, and are converged to about 5%, except beside narrow peaks and in dips. Those at the Fermi level are averaged over about 0.1 eV, so beside a steep edge they take in its tail.", "The rest of the states lies in shells that aren't named, such as most elements' outer s, or in no orbital, as between the atoms. Most metals' empty p shells aren't projected on, so their neighbours' counts and shares take in part of that weight.", "The empty d shell of Sr is projected on for the shares, and not for the counts.", "The d shell of Sr is wide enough to take in part of the neighbours' states, so its weight at the Fermi level can be too high.", "These states are calculated without spin–orbit coupling, which would split Ir 5d."], "structure": {"cell": {"a": 9.849, "b": 6.149, "c": 7.703, "beta": 100.82}, "sites": [["Sr", "8f", 0.1463, 0.1356, 0.1382], ["Ir", "8f", 0.1377, 0.3514, 0.51], ["Ge", "4e", 0, 0.5703, 0.25]], "relaxed_in": "r²SCAN", "starting_structure": "a calculated one from the Open Quantum Materials Database"}, "values": {"filled_shells": {"Ir 5d": {"electrons_per_atom": 8.4, "centre_eV": -2.43, "lower_mark_eV": -4.1, "upper_mark_eV": -1.0}, "Ge 4s": {"electrons_per_atom": 1.6, "centre_eV": -8.98, "lower_mark_eV": -9.8, "upper_mark_eV": -3.5}, "Ge 4p": {"electrons_per_atom": 3.1, "centre_eV": -3.36, "lower_mark_eV": -5.2, "upper_mark_eV": -0.8}}, "states_at_the_fermi_level_per_eV_per_atom": 0.21, "mean_states_per_eV_per_atom_in_ranges_from_the_fermi_level": {"−1.5 to 0 eV": 0.56, "−0.3 to 0 eV": 0.24, "0 to 0.3 eV": 0.27, "0 to 1.5 eV": 0.49}, "shares_at_the_fermi_level_percent": {"Ir 5d": 36, "Sr 4d": 26, "Ge 4p": 18, "Ge 4s": 1, "the rest": 18}, "states_at_the_fermi_level_per_eV_per_atom_of_its_element": {"Sr 4d": 0.14, "Ir 5d": 0.19, "Ge 4s": 0.015, "Ge 4p": 0.19}}, "ground_state": {"method": "r²SCAN", "program": "our DFT code", "energy_above_hull_meV_per_atom": 0, "magnetic_order": "none"}, "notes_on_the_results": {"notes": ["Within 1.5 eV of the Fermi level the density of states, per eV and atom and averaged over about 0.1 eV, is highest (0.95) at the lower end of that range. Within 1.5 eV of the Fermi level it is lowest (0.20) at −0.05 eV."]}, "run_times": {"this_property": ["Our DFT code, r²SCAN single point with density of states, 2 runs (10 atoms, 245 k-points, 1,521-point k-mesh for the density of states): 45 to 46 s each on 16 vCPUs (AMD EPYC).", "Of these, the runs added for the analysis of the shells (methods run: r²SCAN) used 12 vCPU-minutes.", "Of these, the runs added for the analysis of the Fermi level (methods run: r²SCAN) used 12 vCPU-minutes.", "A calculation may also rest on runs that weren't added for it."]}}